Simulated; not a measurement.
{"formula": "Ra5SiI5", "space_group": "C2/m", "property": "electric field gradients and quadrupole couplings", "method": {"name": "r²SCAN+rVV10", "program": "dft", "known_error": "In our tests on 74 crystals, 83 quadrupole couplings of various elements lay typically 10% from the measured ones, and within 25% four times in five, though small ones can be far off."}, "notes": ["The gradients are for atoms at rest. Vzz is the tensor's principal value of largest size. A coupling is the size of eQVzz/h, for the isotope's tabulated quadrupole moment Q (Stone, IAEA, INDC(NDS)-0833, 2021). A site's number counts its element's sites in the structure's order.", "Spin–orbit coupling is left out, which can move the gradients at and beside I. In our tests it moved some heavy elements' by next to nothing, and Bi's in Bi₂Se₃ by over half.", "The remaining notes are on the crystal's structure and ground state.", "Nearly all the compounds of Ra from which the hull is built are copies of like elements' compounds, so a missing competing phase is likelier than usual."], "structure": {"cell": {"a": 16.034, "b": 7.118, "c": 10.158, "beta": 109.07}, "sites": [["Ra", "2a", 0, 0, 0], ["Ra", "4i", 0.3462, 0, 0.1513], ["Ra", "4i", 0.3484, 0, 0.6903], ["Si", "2b", 0, 0.5, 0], ["I", "2d", 0, 0.5, 0.5], ["I", "4i", 0.1624, 0, 0.8178], ["I", "4i", 0.177, 0, 0.3398]], "relaxed_in": "r²SCAN+rVV10", "starting_structure": "a guess, made by putting other elements into another crystal's structure, with its cell estimated from like compounds, by learned potentials and a fit to DFT's volumes"}, "values": {"sites": {"Ra1": {"Vzz_1e21_V_per_m2": -36.6, "asymmetry": 0.02}, "Ra2": {"Vzz_1e21_V_per_m2": -14.0, "asymmetry": 0.23}, "Ra3": {"Vzz_1e21_V_per_m2": -14.4, "asymmetry": 0.06}, "Si": {"Vzz_1e21_V_per_m2": 1.49, "asymmetry": 0.4}, "I1": {"Vzz_1e21_V_per_m2": -9.03, "asymmetry": 0.26, "Vzz_axis": "along b", "isotope": "127I", "quadrupole_coupling_size_MHz": 150, "highest_NQR_line_MHz": 44.5}, "I2": {"Vzz_1e21_V_per_m2": -2.57, "asymmetry": 0.48, "Vzz_axis": "towards a neighbouring Ra", "isotope": "127I", "quadrupole_coupling_size_MHz": 42.8, "highest_NQR_line_MHz": 12.3}, "I3": {"Vzz_1e21_V_per_m2": -2.81, "asymmetry": 0.13, "Vzz_axis": "towards a neighbouring Ra", "isotope": "127I", "quadrupole_coupling_size_MHz": 46.8, "highest_NQR_line_MHz": 14.0}}}, "ground_state": {"method": "r²SCAN+rVV10", "program": "dft", "energy_above_hull_meV_per_atom": 47, "magnetic_order": "none"}, "notes_on_the_results": {"notes": ["By Löwdin's projections, I1's p orbital along the axis of Vzz holds 1.84 electrons, and the two across it 1.74 each on average; I2's p orbital along the axis of Vzz holds 1.78 electrons, and the two across it 1.74 each on average; I3's p orbital along the axis of Vzz holds 1.79 electrons, and the two across it 1.75 each on average. These counts move charge from anions to cations, so they compare only between sites with like neighbours, and to about 0.03 electron. In our tests an imbalance of under 0.2 electron followed the gradient poorly.", "At Ra1, Ra2, Ra3 and Si, a coarser mesh of k-points may change the gradient by up to a quarter, or by 0.04 × 10²¹ V/m² where it is small.", "We haven't compared a gradient at Ra1, Ra2 and Ra3 with measurement, so the known error doesn't cover it.", "The remaining notes are on the crystal's structure and ground state.", "The ground state's Fermi level lies about 0.4 eV above a gap of about 0.3 eV, with 1 electron between them for every 11 atoms."]}, "run_times": {"this_property": ["r²SCAN+rVV10 single point with electric field gradients, 2 runs (11 atoms): 38 s (200 k-points) and 82 s (405 k-points) on 16 vCPUs (Intel Xeon).", "r²SCAN+rVV10 single point (11 atoms, 200 k-points): 87 s on 16 vCPUs (Intel Xeon).", "Together these used 55 vCPU-minutes."]}}